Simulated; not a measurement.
{"formula": "NaH2PO4·H2O", "space_group": "Pna2_1", "property": "second-order optical susceptibility", "method": {"name": "r²SCAN perturbation theory to third order, for the electrons at low frequency with the ions held", "program": "The DFT code, with our own scripts for the figures over directions", "known_error": "In our tests on 17 crystals with gaps over 1.5 eV in r²SCAN, a main entry was typically 15% from the one measured with infrared light and at worst 3 times it, in NaNO₂, and small entries were far rougher."}, "notes": ["The response has local fields but no excitons, and keeps r²SCAN's own gap, which is about 6.0 eV on its k-mesh, though a mesh can miss the band edges.", "d is half of χ⁽²⁾, in Voigt's notation with x, y and z along a, b and c. Symmetry, and Kleinman's at low frequency, gives the entries that aren't listed, and all change sign in the inverted crystal.", "A powder's d is Kurtz and Perry's root mean square over orientations, which ignores phase matching. The largest d is a size, without its sign.", "Miller's ratio is the powder's d over the cube of the mean linear susceptibility.", "The groups that contain hydrogen are held in one orientation here. In a real crystal such groups often turn or are disordered, which can average their share of the effect away.", "The remaining notes are on the crystal's structure and ground state.", "The gap in r²SCAN is typically 20 to 30% too narrow, by our tests."], "caution": "The crystal's structure or ground state is in some doubt; see the notes after the results.", "values": {"powder_d_pm_per_V": 0.19, "largest_d_with_pump_and_harmonic_polarised_alike_pm_per_V": 0.4, "light_polarised_for_that_d": "along c", "d_pm_per_V": {"d33": 0.4, "d31": -0.2, "d32": -0.09}, "refractive_indices_for_light_polarised": {"along a": 1.493, "along b": 1.495, "along c": 1.462}, "miller_ratio_pm_per_V": 0.111}, "measured": ["Measured: refractive index 1.456.", "Measured: refractive index 1.4852 (at 589 nm, anisotropic crystal).", "Measured: refractive index 1.4852 (orthorhombic, at 589 nm).", "Measured: refractive index 1.4852 (orthorhombic, single listed value)."], "structure": {"cell": {"a": 7.567, "b": 7.823, "c": 7.344}, "sites": [["Na", "4a", 0.0015, 0.0154, 0], ["H", "4a", 0.0521, 0.3913, 0.0197], ["H", "4a", 0.1929, 0.7323, 0.7712], ["H", "4a", 0.2128, 0.6607, 0.1347], ["H", "4a", 0.2226, 0.4086, 0.2571], ["P", "4a", 0.1251, 0.3765, 0.7354], ["O", "4a", 0.0425, 0.5462, 0.1546], ["O", "4a", 0.076, 0.2984, 0.9281], ["O", "4a", 0.1657, 0.2119, 0.6195], ["O", "4a", 0.163, 0.8534, 0.7687], ["O", "4a", 0.2202, 0.9953, 0.2471]], "relaxed_in": "r²SCAN", "starting_structure": "a calculated one from the Materials Project"}, "ground_state": {"method": "r²SCAN", "program": "dft", "energy_above_hull_meV_per_atom": 1, "magnetic_order": "none"}, "notes_on_the_results": {"notes": ["The remaining notes are on the crystal's structure and ground state.", "Learned potentials relaxed some other structures of this formula and put them higher, and DFT didn't calculate them, so one may still be lower."]}, "run_times": {"this_property": ["r²SCAN DFPT Raman tensors and χ⁽²⁾ with their ground state (44 atoms, 12 k-points, 3×3×3 k-mesh for the density and further k-points of its own for the field's response): 78 s on 16 vCPUs (Intel Xeon)."]}}